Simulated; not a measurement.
{"material": "RhAs on AlN(000-1)", "family": "contacts to nitride semiconductors", "design": {"semiconductor": "AlN", "face": "(000-1)", "contact": "RhAs"}, "name": "RhAs on AlN(000-1)", "semiconductor": "AlN", "semiconductor_face": "(000-1)", "contact": "RhAs", "contact_structure": "relaxed from COD 9017395", "contact_space_group": "Pnma", "spin": "none, so any magnetic order is left out", "terminating_element": null, "segregated_element": null, "method": "Periodic cells of alternating semiconductor and contact, each with two interfaces and its own orientation of the contact, which takes the strain. The learned potential PET-MAD chose each cell's endings and arrangement. Our DFT code then relaxed all but the semiconductor's middle in r²SCAN (PAW, 480 eV). A barrier joins r²SCAN's Fermi level to the bulk's HSE06 band edges through the electrostatic potential in that middle, with spin–orbit coupling in the valence edge. It is the named face's, and the interface energy is the mean of that face's and the opposite one's. The interface energy is against the bulk semiconductor and the strained contact, whose strain energy is the learned potential's, at the chemical potentials given, which are in the middle of any range that is left free, and against the pure element for any added atoms. That with no reservoir has each cell at the potentials that favour it least, of those that the two crystals allow. A relaxation has settled once its forces are under 0.12 eV/Å and the next step promises under 0.03 eV, or once they are under 0.35 eV/Å and two steps have gained under 0.03 eV.", "check_against_measurements": {"summary": "This method failed its comparison with measurements on such contacts. Against published electron barriers of 13 contacts on GaN and AlN, it was 1.16 eV off (root mean square), though studies of n-type and p-type layers differ by more than that among themselves. Within one study, the difference between two contacts was 1.00 eV off, which is worse than the 0.42 eV of predicting none. AlGaN₂, BN, most compounds and interface energies are unchecked. That comparison came before the search was made to favour stoichiometric faces, and a rerun of most of its cases was still worse than predicting none. The calculated gaps of GaN and AlN are 3.15 and 5.61 eV, against a measured 3.43 (Liu et al., MRS Proceedings) and 6.02 (Physical Review B 82, 075208, 2010). So these values are this method's, and aren't known to be a real contact's.", "properties": {}}, "notes": ["on this polar face the barrier is rough, as the potential's slope in the semiconductor's middle is followed in a straight line to the face", "arsenic's chemical potential is against its layers as r²SCAN relaxed them, which lie much further apart than in grey arsenic", "every interface is clean and at 0 K; the search lets the outer 3 to 4 Å of each crystal mix, which for a reactive metal can take up most or all of the contact, as that may be only 11 Å thick", "the search is short and can miss the lowest arrangement, and the barriers have no image lowering or band bending", "the k-mesh is shifted to leave out the zone's centre, so states at a band's very edge aren't sampled; a negative barrier means that the Fermi level lies in the band, and its size is rough", "VASP supplied the band edges' small steps from the k-mesh to the true extrema, and the spin–orbit shift", "in choosing the cells, any more or less N than a stoichiometric face has was priced at whichever end of the semiconductor's range of chemical potentials favours it least", "the search could add or remove outer atoms, so the element that meets the contact needn't be the one that usually ends this face"], "electron_barrier_eV": 3.37, "hole_barrier_eV": 2.23, "hse06_band_gap_eV": 5.61, "interface_energy_J_per_m2": 1.93, "interface_energy_with_no_reservoir_J_per_m2": 1.93, "values_are": "means over the cells", "cells_without_a_result": 0, "barrier_standard_error_eV": 0.68, "barrier_standard_error_is": "from these cells' scatter", "chemical_potentials_against_the_elements_eV": {"Al": -1.63, "N": -1.63, "Rh": -0.52, "As": -0.52}, "cells": [{"contact_face": "(010)", "contact_strains_percent": [2.0, -5.2], "area_angstrom2": 33.4, "formula": "Al36As14N36Rh14", "electron_barrier_eV": 2.69, "hole_barrier_eV": 2.91, "interface_energy_J_per_m2": 1.67, "rough_electron_barrier_at_the_opposite_face_eV": 2.66, "k_mesh": [6, 4, 1], "largest_force_eV_per_angstrom": 0.017, "relaxation_settled": true, "thickest_mixed_layer_angstrom": 0.0, "contact_atoms": 28, "contact_atoms_over_3.6_angstrom_from_the_semiconductors": 20, "structure_from_the_learned_potential": {"lattice_angstrom": [[4.659, 2.69, 0.0], [-3.106, 5.38, 0.0], [0.004, -1.797, 35.797]], "species": ["As", "As", "Rh", "Rh", "Rh", "Rh", "As", "As", "Al", "Al", "Al", "Al", "N", "N", "N", "N", "Al", "Al", "Al", "Al", "N", "N", "N", "N", "Al", "Al", "Al", "Al", "N", "N", "N", "N", "Al", "Al", "Al", "Al", "N", "N", "N", "N", "Al", "Al", "Al", "Al", "N", "N", "N", "N", "Al", "Al", "Al", "Al", "N", "N", "N", "N", "Al", "Al", "Al", "Al", "N", "N", "N", "N", "Al", "Al", "Al", "Al", "N", "N", "N", "N", "Al", "Al", "Al", "Al", "N", "N", "N", "N", "As", "As", "Rh", "Rh", "Rh", "Rh", "As", "As", "Rh", "As", "As", "Rh", "As", "Rh", "As", "Rh", "Rh", "As", "As", "Rh"], "cartesian_positions_angstrom": [[0.576, 2.488, -14.472], [0.893, 7.323, -14.474], [-1.43, 3.956, -14.397], [1.159, 4.85, -14.395], [2.286, 2.54, -12.837], [0.238, 0.705, -12.836], [-0.527, 5.503, -12.574], [2.951, 4.859, -12.573], [-0.018, 0.049, -10.321], [1.587, 2.649, -10.322], [3.094, 5.376, -10.159], [-0.009, 5.37, -10.158], [0.03, 3.557, -9.697], [1.543, 6.314, -9.697], [3.093, 3.58, -9.636], [-1.565, 6.268, -9.635], [0.017, 3.575, -7.749], [1.551, 6.297, -7.749], [3.101, 3.576, -7.733], [1.542, 0.898, -7.733], [-1.554, 2.697, -7.198], [0.006, 5.375, -7.198], [1.553, 2.685, -7.16], [4.655, 2.692, -7.16], [3.106, 5.382, -5.271], [0.002, 5.377, -5.271], [-0.0, -0.0, -5.254], [1.553, 2.689, -5.254], [1.552, 6.273, -4.691], [1.557, 0.893, -4.689], [3.106, 3.591, -4.689], [-0.003, 3.586, -4.691], [1.553, 6.276, -2.781], [1.553, 0.897, -2.781], [3.106, 3.586, -2.781], [0.0, 3.586, -2.781], [3.106, 5.38, -2.193], [0.0, 5.38, -2.193], [0.0, 0.0, -2.193], [1.553, 2.69, -2.193], [3.106, 5.38, -0.294], [0.0, 5.38, -0.294], [0.0, 0.0, -0.294], [1.553, 2.69, -0.294], [1.553, 6.276, 0.294], [1.553, 0.897, 0.294], [3.106, 3.586, 0.294], [0.0, 3.586, 0.294], [1.553, 6.276, 2.193], [1.553, 0.897, 2.193], [3.106, 3.586, 2.193], [0.0, 3.586, 2.193], [3.106, 5.38, 2.781], [0.0, 5.38, 2.781], [0.0, 0.0, 2.781], [1.553, 2.69, 2.781], [3.105, 5.38, 4.675], [0.002, 5.382, 4.679], [0.003, 0.0, 4.679], [1.553, 2.688, 4.674], [1.555, 6.277, 5.282], [1.555, 0.898, 5.282], [3.104, 3.585, 5.271], [-0.001, 3.585, 5.272], [3.106, 3.584, 7.158], [-0.002, 3.588, 7.159], [-1.55, 6.276, 7.179], [1.554, 6.279, 7.18], [-0.006, 0.011, 7.771], [0.007, 5.368, 7.771], [3.114, 5.368, 7.776], [1.548, 2.702, 7.776], [3.06, 5.374, 9.657], [1.528, 2.648, 9.658], [-3.064, 5.369, 9.673], [0.013, 5.418, 9.673], [1.569, 6.283, 10.206], [-1.537, 6.283, 10.209], [-0.025, 3.559, 10.268], [3.072, 3.575, 10.27], [-0.424, 3.786, 12.13], [3.069, 3.114, 12.131], [1.848, 6.994, 12.326], [-0.781, 6.166, 12.329], [1.173, 3.078, 13.844], [3.259, 4.849, 13.849], [0.888, 5.612, 14.029], [0.649, 0.645, 14.03], [1.966, 6.993, 15.857], [2.911, 3.232, 15.785], [-0.397, 3.586, 15.786], [-0.719, 6.266, 15.862], [0.627, 0.624, 17.69], [1.155, 2.99, 17.658], [0.861, 5.602, 17.691], [3.175, 4.874, 17.662], [1.947, 6.999, 19.555], [2.899, 3.217, 19.518], [-0.416, 3.584, 19.519], [-0.726, 6.248, 19.557]]}, "structure_relaxed_in_r2scan": {"lattice_angstrom": [[4.659, 2.69, 0.0], [-3.106, 5.38, 0.0], [0.069, -1.756, 35.819]], "species": ["As", "As", "Rh", "Rh", "Rh", "Rh", "As", "As", "Al", "Al", "Al", "Al", "N", "N", "N", "N", "Al", "Al", "Al", "Al", "N", "N", "N", "N", "Al", "Al", "Al", "Al", "N", "N", "N", "N", "Al", "Al", "Al", "Al", "N", "N", "N", "N", "Al", "Al", "Al", "Al", "N", "N", "N", "N", "Al", "Al", "Al", "Al", "N", "N", "N", "N", "Al", "Al", "Al", "Al", "N", "N", "N", "N", "Al", "Al", "Al", "Al", "N", "N", "N", "N", "Al", "Al", "Al", "Al", "N", "N", "N", "N", "As", "As", "Rh", "Rh", "Rh", "Rh", "As", "As", "Rh", "As", "As", "Rh", "As", "Rh", "As", "Rh", "Rh", "As", "As", "Rh"], "cartesian_positions_angstrom": [[0.518, 2.468, -14.464], [0.844, 7.284, -14.464], [-1.476, 3.948, -14.411], [1.128, 4.817, -14.412], [2.264, 2.543, -12.835], [0.228, 0.689, -12.834], [-0.548, 5.494, -12.587], [2.931, 4.849, -12.587], [-0.017, 0.046, -10.354], [1.584, 2.652, -10.354], [3.097, 5.374, -10.183], [-0.009, 5.375, -10.183], [0.026, 3.564, -9.694], [1.546, 6.31, -9.694], [3.096, 3.58, -9.636], [-1.564, 6.271, -9.636], [0.019, 3.576, -7.771], [1.554, 6.298, -7.771], [3.104, 3.576, -7.754], [1.543, 0.9, -7.754], [-1.551, 2.697, -7.19], [0.007, 5.377, -7.19], [1.555, 2.688, -7.155], [4.658, 2.693, -7.155], [3.106, 5.383, -5.279], [0.003, 5.378, -5.279], [0.0, 0.0, -5.263], [1.554, 2.69, -5.263], [1.553, 6.274, -4.682], [1.557, 0.895, -4.68], [3.106, 3.591, -4.68], [-0.002, 3.587, -4.683], [1.553, 6.276, -2.781], [1.553, 0.897, -2.781], [3.106, 3.586, -2.781], [0.0, 3.586, -2.781], [3.106, 5.38, -2.193], [0.0, 5.38, -2.193], [0.0, 0.0, -2.193], [1.553, 2.69, -2.193], [3.106, 5.38, -0.294], [0.0, 5.38, -0.294], [0.0, 0.0, -0.294], [1.553, 2.69, -0.294], [1.553, 6.276, 0.294], [1.553, 0.897, 0.294], [3.106, 3.586, 0.294], [0.0, 3.586, 0.294], [1.553, 6.276, 2.193], [1.553, 0.897, 2.193], [3.106, 3.586, 2.193], [0.0, 3.586, 2.193], [3.106, 5.38, 2.781], [0.0, 5.38, 2.781], [0.0, 0.0, 2.781], [1.553, 2.69, 2.781], [3.102, 5.379, 4.678], [0.0, 5.381, 4.685], [0.002, -0.001, 4.685], [1.551, 2.686, 4.678], [1.554, 6.275, 5.279], [1.553, 0.897, 5.279], [3.102, 3.584, 5.263], [-0.003, 3.583, 5.263], [3.104, 3.583, 7.156], [-0.002, 3.585, 7.156], [-1.552, 6.275, 7.188], [1.553, 6.276, 7.188], [-0.011, 0.01, 7.756], [0.004, 5.363, 7.756], [3.117, 5.366, 7.763], [1.547, 2.705, 7.763], [3.059, 5.372, 9.657], [1.524, 2.651, 9.657], [-3.068, 5.372, 9.67], [0.013, 5.415, 9.67], [1.57, 6.286, 10.168], [-1.535, 6.285, 10.169], [-0.031, 3.559, 10.26], [3.068, 3.571, 10.26], [-0.413, 3.796, 12.132], [3.082, 3.121, 12.132], [1.87, 7.036, 12.298], [-0.735, 6.168, 12.298], [1.158, 3.046, 13.844], [3.219, 4.856, 13.844], [0.884, 5.647, 14.026], [0.676, 0.629, 14.026], [1.938, 7.007, 15.894], [2.914, 3.218, 15.779], [-0.413, 3.6, 15.779], [-0.726, 6.24, 15.894], [0.624, 0.637, 17.713], [1.145, 2.998, 17.64], [0.867, 5.598, 17.713], [3.171, 4.868, 17.641], [1.926, 7.016, 19.535], [2.911, 3.22, 19.528], [-0.412, 3.596, 19.528], [-0.723, 6.224, 19.535]]}}, {"contact_face": "(100)", "contact_strains_percent": [2.0, -0.7], "area_angstrom2": 66.8, "formula": "Al72As30N72Rh30", "electron_barrier_eV": 4.05, "hole_barrier_eV": 1.56, "interface_energy_J_per_m2": 2.2, "rough_electron_barrier_at_the_opposite_face_eV": 1.92, "k_mesh": [4, 4, 1], "largest_force_eV_per_angstrom": 0.098, "relaxation_settled": true, "thickest_mixed_layer_angstrom": 0.0, "contact_atoms": 60, "contact_atoms_over_3.6_angstrom_from_the_semiconductors": 42, "structure_from_the_learned_potential": {"lattice_angstrom": [[6.212, 0.0, 0.0], [0.0, 10.759, 0.0], [-0.521, -2.734, 37.302]], "species": ["As", "As", "As", "Rh", "Rh", "Rh", "Rh", "Rh", "Rh", "As", "As", "As", "As", "As", "As", "Al", "Al", "Al", "Al", "Al", "Al", "Al", "Al", "N", "N", "N", "N", "N", "N", "N", "N", "Al", "Al", "Al", "Al", "Al", "Al", "Al", "Al", "N", "N", "N", "N", "N", "N", "N", "N", "Al", "Al", "Al", "Al", "Al", "Al", "Al", "Al", "N", "N", "N", "N", "N", "N", "N", "N", "Al", "Al", "Al", "Al", "Al", "Al", "Al", "Al", "N", "N", "N", "N", "N", "N", "N", "N", "Al", "Al", "Al", "Al", "Al", "Al", "Al", "Al", "N", "N", "N", "N", "N", "N", "N", "N", "Al", "Al", "Al", "Al", "Al", "Al", "Al", "Al", "N", "N", "N", "N", "N", "N", "N", "N", "Al", "Al", "Al", "Al", "Al", "Al", "Al", "Al", "N", "N", "N", "N", "N", "N", "N", "N", "Al", "Al", "Al", "Al", "Al", "Al", "Al", "Al", "N", "N", "N", "N", "N", "N", "N", "N", "Al", "Al", "Al", "Al", "Al", "Al", "Al", "Al", "N", "N", "N", "N", "N", "N", "N", "N", "Rh", "Rh", "Rh", "Rh", "Rh", "Rh", "As", "As", "As", "As", "As", "As", "Rh", "Rh", "Rh", "Rh", "Rh", "Rh", "As", "As", "As", "As", "As", "As", "Rh", "Rh", "Rh", "Rh", "Rh", "Rh", "As", "As", "As", "As", "As", "As", "Rh", "Rh", "Rh", "Rh", "Rh", "Rh", "As", "As", "As"], "cartesian_positions_angstrom": [[0.516, 6.342, -15.196], [0.5, 9.768, -15.16], [0.38, 2.697, -15.031], [4.446, 6.194, -14.123], [1.812, 0.821, -14.077], [4.402, 9.908, -14.068], [1.834, 4.601, -14.018], [4.691, 2.714, -13.075], [1.56, 8.082, -13.0], [5.884, 0.673, -12.691], [5.877, 4.753, -12.682], [5.342, 8.036, -12.68], [2.371, 2.667, -12.556], [2.785, 6.118, -12.433], [2.682, 10.095, -12.435], [4.647, 2.694, -10.423], [1.557, 8.068, -10.386], [6.194, 0.046, -10.228], [6.191, 5.34, -10.211], [4.707, 8.063, -10.22], [1.597, 2.688, -10.189], [3.092, 5.422, -10.101], [3.083, 10.719, -10.101], [6.21, 3.536, -9.693], [0.04, 9.001, -9.697], [4.623, 0.924, -9.683], [3.146, 3.612, -9.654], [1.493, 6.299, -9.652], [3.118, 8.896, -9.65], [1.541, 0.9, -9.634], [4.68, 6.28, -9.634], [0.016, 8.975, -7.758], [6.204, 3.57, -7.755], [4.654, 0.913, -7.747], [3.123, 3.587, -7.732], [1.529, 6.29, -7.73], [3.107, 8.936, -7.731], [1.544, 0.9, -7.713], [4.67, 6.28, -7.713], [3.106, 10.748, -7.2], [3.098, 5.39, -7.192], [1.559, 2.697, -7.183], [6.2, 0.004, -7.184], [4.679, 8.073, -7.178], [6.21, 5.36, -7.176], [4.662, 2.689, -7.163], [1.548, 8.072, -7.162], [0.001, 5.373, -5.258], [1.551, 8.071, -5.254], [-0.004, -0.001, -5.263], [1.554, 2.693, -5.262], [3.103, 5.382, -5.264], [4.666, 8.073, -5.26], [3.108, 10.755, -5.268], [4.661, 2.689, -5.254], [4.658, 6.276, -4.697], [6.213, 8.969, -4.687], [4.655, 0.894, -4.692], [6.214, 3.583, -4.687], [1.551, 6.275, -4.692], [3.108, 8.964, -4.694], [1.554, 0.895, -4.701], [3.106, 3.588, -4.694], [4.659, 6.276, -2.781], [6.212, 8.966, -2.781], [4.659, 0.897, -2.781], [6.212, 3.586, -2.781], [1.553, 6.276, -2.781], [3.106, 8.966, -2.781], [1.553, 0.897, -2.781], [3.106, 3.586, -2.781], [0.0, 5.38, -2.193], [1.553, 8.069, -2.193], [0.0, 0.0, -2.193], [1.553, 2.69, -2.193], [3.106, 5.38, -2.193], [4.659, 8.069, -2.193], [3.106, 10.759, -2.193], [4.659, 2.69, -2.193], [0.0, 5.38, -0.294], [1.553, 8.069, -0.294], [0.0, 0.0, -0.294], [1.553, 2.69, -0.294], [3.106, 5.38, -0.294], [4.659, 8.069, -0.294], [3.106, 10.759, -0.294], [4.659, 2.69, -0.294], [4.659, 6.276, 0.294], [6.212, 8.966, 0.294], [4.659, 0.897, 0.294], [6.212, 3.586, 0.294], [1.553, 6.276, 0.294], [3.106, 8.966, 0.294], [1.553, 0.897, 0.294], [3.106, 3.586, 0.294], [4.659, 6.276, 2.193], [6.212, 8.966, 2.193], [4.659, 0.897, 2.193], [6.212, 3.586, 2.193], [1.553, 6.276, 2.193], [3.106, 8.966, 2.193], [1.553, 0.897, 2.193], [3.106, 3.586, 2.193], [0.0, 5.38, 2.781], [1.553, 8.069, 2.781], [0.0, 0.0, 2.781], [1.553, 2.69, 2.781], [3.106, 5.38, 2.781], [4.659, 8.069, 2.781], [3.106, 10.759, 2.781], [4.659, 2.69, 2.781], [-0.004, 5.381, 4.686], [1.554, 8.066, 4.684], [-0.0, -0.002, 4.686], [1.555, 2.694, 4.685], [3.107, 5.381, 4.688], [4.664, 8.072, 4.684], [3.103, 10.76, 4.684], [4.662, 2.685, 4.684], [4.657, 6.283, 5.272], [6.217, 8.964, 5.277], [4.656, 0.891, 5.271], [6.21, 3.588, 5.268], [1.549, 6.273, 5.27], [3.107, 8.964, 5.263], [1.549, 0.9, 5.264], [3.114, 3.585, 5.266], [3.107, 8.963, 7.164], [1.54, 0.91, 7.167], [3.127, 3.583, 7.171], [6.212, 3.59, 7.175], [1.542, 6.26, 7.177], [4.65, 0.882, 7.179], [4.649, 6.298, 7.181], [0.019, 8.967, 7.188], [1.564, 2.708, 7.737], [3.106, 5.376, 7.737], [3.076, 10.75, 7.742], [6.211, 0.003, 7.752], [6.185, 5.382, 7.753], [1.575, 8.049, 7.758], [4.676, 2.67, 7.757], [4.665, 8.099, 7.766], [3.037, 10.749, 9.64], [3.106, 5.374, 9.642], [1.569, 2.745, 9.643], [6.205, 0.0, 9.67], [1.594, 8.016, 9.672], [6.15, 5.37, 9.672], [4.712, 2.646, 9.677], [4.684, 8.13, 9.687], [3.173, 3.583, 10.162], [1.515, 0.956, 10.174], [4.608, 6.339, 10.176], [4.611, 0.825, 10.176], [0.082, 8.968, 10.181], [1.526, 6.204, 10.179], [0.021, 3.591, 10.258], [3.1, 8.976, 10.325], [3.934, 7.036, 12.102], [4.058, 0.019, 12.111], [0.998, 9.047, 12.12], [1.189, 5.347, 12.117], [3.854, 3.578, 12.154], [1.181, 1.644, 12.162], [5.182, 5.331, 13.099], [5.185, 1.798, 13.119], [5.111, 8.877, 13.122], [1.914, 7.194, 13.378], [2.068, 10.693, 13.503], [1.945, 3.515, 13.51], [0.7, 5.344, 14.889], [0.727, 8.9, 14.918], [4.404, 3.526, 14.901], [0.71, 1.731, 14.916], [4.394, 10.669, 14.908], [4.424, 7.15, 14.922], [3.031, 5.344, 15.876], [3.032, 8.896, 15.928], [3.046, 1.735, 15.914], [6.19, 3.54, 16.508], [6.195, 7.12, 16.512], [6.186, 10.702, 16.522], [1.305, 5.326, 17.645], [1.309, 8.909, 17.676], [1.313, 1.76, 17.67], [3.792, 3.542, 17.656], [3.78, 7.123, 17.682], [3.79, 10.71, 17.662], [5.151, 5.328, 18.741], [5.133, 8.909, 18.772], [5.14, 1.742, 18.764], [2.051, 3.521, 19.367], [2.043, 7.133, 19.378], [2.035, 10.703, 19.342], [0.722, 5.329, 20.481], [0.67, 8.947, 20.461], [0.674, 1.696, 20.478], [4.448, 3.563, 20.419], [4.447, 7.081, 20.453], [4.403, 10.704, 20.496], [3.027, 5.33, 21.668], [3.097, 8.91, 21.544], [3.088, 1.736, 21.54]]}, "structure_relaxed_in_r2scan": {"lattice_angstrom": [[6.212, 0.0, 0.0], [0.0, 10.759, 0.0], [-0.549, -2.787, 37.208]], "species": ["As", "As", "As", "Rh", "Rh", "Rh", "Rh", "Rh", "Rh", "As", "As", "As", "As", "As", "As", "Al", "Al", "Al", "Al", "Al", "Al", "Al", "Al", "N", "N", "N", "N", "N", "N", "N", "N", "Al", "Al", "Al", "Al", "Al", "Al", "Al", "Al", "N", "N", "N", "N", "N", "N", "N", "N", "Al", "Al", "Al", "Al", "Al", "Al", "Al", "Al", "N", "N", "N", "N", "N", "N", "N", "N", "Al", "Al", "Al", "Al", "Al", "Al", "Al", "Al", "N", "N", "N", "N", "N", "N", "N", "N", "Al", "Al", "Al", "Al", "Al", "Al", "Al", "Al", "N", "N", "N", "N", "N", "N", "N", "N", "Al", "Al", "Al", "Al", "Al", "Al", "Al", "Al", "N", "N", "N", "N", "N", "N", "N", "N", "Al", "Al", "Al", "Al", "Al", "Al", "Al", "Al", "N", "N", "N", "N", "N", "N", "N", "N", "Al", "Al", "Al", "Al", "Al", "Al", "Al", "Al", "N", "N", "N", "N", "N", "N", "N", "N", "Al", "Al", "Al", "Al", "Al", "Al", "Al", "Al", "N", "N", "N", "N", "N", "N", "N", "N", "Rh", "Rh", "Rh", "Rh", "Rh", "Rh", "As", "As", "As", "As", "As", "As", "Rh", "Rh", "Rh", "Rh", "Rh", "Rh", "As", "As", "As", "As", "As", "As", "Rh", "Rh", "Rh", "Rh", "Rh", "Rh", "As", "As", "As", "As", "As", "As", "Rh", "Rh", "Rh", "Rh", "Rh", "Rh", "As", "As", "As"], "cartesian_positions_angstrom": [[0.553, 6.366, -15.067], [0.536, 9.758, -15.023], [0.424, 2.731, -14.969], [4.475, 6.171, -14.107], [1.859, 0.878, -14.081], [4.421, 9.975, -14.049], [1.903, 4.584, -13.967], [4.754, 2.746, -13.158], [1.436, 8.068, -13.196], [5.933, 0.723, -12.707], [5.935, 4.76, -12.688], [5.267, 8.063, -12.697], [2.45, 2.657, -12.53], [2.782, 6.203, -12.441], [2.612, 10.042, -12.49], [4.643, 2.694, -10.427], [1.554, 8.062, -10.386], [6.203, 0.049, -10.254], [6.196, 5.344, -10.223], [4.699, 8.059, -10.237], [1.596, 2.686, -10.198], [3.096, 5.43, -10.135], [3.073, 10.715, -10.16], [6.208, 3.54, -9.688], [0.036, 8.999, -9.704], [4.62, 0.913, -9.701], [3.143, 3.623, -9.652], [1.499, 6.299, -9.648], [3.112, 8.9, -9.656], [1.546, 0.898, -9.63], [4.683, 6.28, -9.628], [0.015, 8.978, -7.776], [6.206, 3.568, -7.767], [4.649, 0.909, -7.774], [3.124, 3.592, -7.747], [1.53, 6.287, -7.742], [3.107, 8.939, -7.75], [1.547, 0.897, -7.732], [4.671, 6.28, -7.727], [3.107, 10.747, -7.189], [3.099, 5.392, -7.179], [1.561, 2.695, -7.179], [6.199, 0.006, -7.182], [4.678, 8.075, -7.176], [6.209, 5.36, -7.168], [4.66, 2.685, -7.166], [1.547, 8.073, -7.164], [-0.0, 5.372, -5.262], [1.55, 8.072, -5.261], [-0.006, 0.001, -5.27], [1.555, 2.693, -5.267], [3.103, 5.383, -5.266], [4.665, 8.073, -5.266], [3.108, 10.755, -5.272], [4.66, 2.687, -5.262], [4.659, 6.278, -4.692], [6.212, 8.971, -4.685], [4.656, 0.895, -4.688], [6.213, 3.583, -4.685], [1.55, 6.277, -4.688], [3.108, 8.965, -4.69], [1.553, 0.896, -4.697], [3.107, 3.59, -4.69], [4.659, 6.276, -2.781], [6.212, 8.966, -2.781], [4.659, 0.897, -2.781], [6.212, 3.586, -2.781], [1.553, 6.276, -2.781], [3.106, 8.966, -2.781], [1.553, 0.897, -2.781], [3.106, 3.586, -2.781], [0.0, 5.38, -2.193], [1.553, 8.069, -2.193], [0.0, 0.0, -2.193], [1.553, 2.69, -2.193], [3.106, 5.38, -2.193], [4.659, 8.069, -2.193], [3.106, 10.759, -2.193], [4.659, 2.69, -2.193], [0.0, 5.38, -0.294], [1.553, 8.069, -0.294], [0.0, 0.0, -0.294], [1.553, 2.69, -0.294], [3.106, 5.38, -0.294], [4.659, 8.069, -0.294], [3.106, 10.759, -0.294], [4.659, 2.69, -0.294], [4.659, 6.276, 0.294], [6.212, 8.966, 0.294], [4.659, 0.897, 0.294], [6.212, 3.586, 0.294], [1.553, 6.276, 0.294], [3.106, 8.966, 0.294], [1.553, 0.897, 0.294], [3.106, 3.586, 0.294], [4.659, 6.276, 2.193], [6.212, 8.966, 2.193], [4.659, 0.897, 2.193], [6.212, 3.586, 2.193], [1.553, 6.276, 2.193], [3.106, 8.966, 2.193], [1.553, 0.897, 2.193], [3.106, 3.586, 2.193], [0.0, 5.38, 2.781], [1.553, 8.069, 2.781], [0.0, 0.0, 2.781], [1.553, 2.69, 2.781], [3.106, 5.38, 2.781], [4.659, 8.069, 2.781], [3.106, 10.759, 2.781], [4.659, 2.69, 2.781], [-0.006, 5.382, 4.69], [1.554, 8.067, 4.688], [-0.002, -0.0, 4.688], [1.553, 2.696, 4.689], [3.106, 5.381, 4.69], [4.662, 8.075, 4.688], [3.101, 10.76, 4.689], [4.662, 2.687, 4.687], [4.655, 6.286, 5.264], [6.218, 8.967, 5.269], [4.655, 0.894, 5.265], [6.21, 3.59, 5.267], [1.549, 6.274, 5.262], [3.106, 8.966, 5.261], [1.547, 0.903, 5.258], [3.113, 3.586, 5.262], [3.107, 8.964, 7.168], [1.536, 0.913, 7.163], [3.126, 3.585, 7.17], [6.21, 3.594, 7.179], [1.543, 6.264, 7.17], [4.649, 0.886, 7.176], [4.648, 6.3, 7.175], [0.018, 8.969, 7.183], [1.565, 2.709, 7.735], [3.105, 5.378, 7.735], [3.074, 10.759, 7.727], [6.208, 0.004, 7.75], [6.184, 5.39, 7.744], [1.571, 8.047, 7.752], [4.673, 2.671, 7.76], [4.669, 8.099, 7.758], [3.031, 10.756, 9.624], [3.105, 5.38, 9.64], [1.569, 2.751, 9.644], [6.197, 0.001, 9.671], [1.594, 8.018, 9.669], [6.14, 5.389, 9.661], [4.713, 2.639, 9.684], [4.684, 8.136, 9.683], [3.17, 3.589, 10.18], [1.507, 0.962, 10.188], [4.603, 6.354, 10.189], [4.601, 0.818, 10.193], [0.088, 8.97, 10.194], [1.521, 6.205, 10.196], [0.022, 3.612, 10.228], [3.1, 8.986, 10.263], [3.878, 6.985, 12.134], [3.988, 0.008, 12.137], [0.944, 9.064, 12.138], [1.192, 5.259, 12.107], [3.812, 3.561, 12.178], [1.224, 1.583, 12.181], [5.169, 5.29, 13.112], [5.196, 1.76, 13.109], [5.062, 8.843, 13.106], [1.842, 7.161, 13.345], [2.039, 10.642, 13.586], [1.935, 3.466, 13.566], [0.714, 5.308, 14.859], [0.738, 8.85, 14.893], [4.428, 3.479, 14.904], [0.746, 1.691, 14.899], [4.408, 10.606, 14.9], [4.448, 7.119, 14.923], [3.064, 5.31, 15.863], [3.048, 8.845, 15.921], [3.081, 1.683, 15.911], [6.226, 3.501, 16.495], [6.236, 7.069, 16.492], [6.202, 10.66, 16.508], [1.345, 5.268, 17.625], [1.317, 8.867, 17.649], [1.334, 1.708, 17.651], [3.81, 3.476, 17.638], [3.791, 7.101, 17.667], [3.778, 10.667, 17.627], [5.191, 5.286, 18.709], [5.156, 8.861, 18.767], [5.168, 1.713, 18.758], [2.09, 3.513, 19.354], [2.084, 7.062, 19.367], [2.034, 10.669, 19.325], [0.774, 5.288, 20.517], [0.72, 8.85, 20.396], [0.714, 1.727, 20.443], [4.487, 3.572, 20.372], [4.492, 6.978, 20.41], [4.477, 10.672, 20.445], [3.037, 5.298, 21.735], [3.156, 8.87, 21.468], [3.126, 1.703, 21.466]]}}], "run_times": ["structure search with the learned potential PET-MAD, 2 runs (100 to 204 atoms): 717 to 1,199 s each on 16 vCPUs (AMD EPYC).", "r²SCAN relaxation in our DFT code, 2 runs (100 to 204 atoms): 115 to 317 s each on 16 vCPUs (AMD EPYC).", "r²SCAN single point in our DFT code (100 atoms): 282 s on 16 vCPUs (Intel Xeon).", "r²SCAN single point in our DFT code (204 atoms): 335 s on 16 vCPUs (Intel Xeon)."]}